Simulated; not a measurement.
{"formula": "InI2", "space_group": "Pnna", "property": "electric field gradients and quadrupole couplings", "method": {"name": "r²SCAN+rVV10", "program": "dft", "known_error": "In our tests on 74 crystals, 83 quadrupole couplings of various elements lay typically 10% from the measured ones, and within 25% four times in five, though small ones can be far off."}, "notes": ["The gradients are for atoms at rest. Vzz is the tensor's principal value of largest size. A coupling is the size of eQVzz/h, for the isotope's tabulated quadrupole moment Q (Stone, IAEA, INDC(NDS)-0833, 2021). A site's number counts its element's sites in the structure's order.", "Spin–orbit coupling is left out, which can move the gradients at and beside In and I. In our tests it moved some heavy elements' by next to nothing, and Bi's in Bi₂Se₃ by over half.", "The remaining notes are on the crystal's structure and ground state.", "The gap of a halide in r²SCAN+rVV10 is typically 25 to 35% too narrow, by our tests."], "structure": {"cell": {"a": 8.396, "b": 10.852, "c": 11.119}, "sites": [["In", "4c", 0.25, 0, 0.1769], ["In", "4d", 0.6558, 0.25, 0.25], ["I", "8e", 0.01, 0.5484, 0.8184], ["I", "8e", 0.1549, 0.6969, 0.4585]], "relaxed_in": "r²SCAN+rVV10", "starting_structure": "a measured one from the Crystallography Open Database"}, "values": {"sites": {"In1": {"Vzz_1e21_V_per_m2": -2.86, "asymmetry": 0.26, "isotope": "115In", "quadrupole_coupling_size_MHz": 53.4, "highest_NQR_line_MHz": 8.84}, "In2": {"Vzz_1e21_V_per_m2": 1.22, "asymmetry": 0.09, "isotope": "115In", "quadrupole_coupling_size_MHz": 22.8, "highest_NQR_line_MHz": 3.8}, "I1": {"Vzz_1e21_V_per_m2": 52.5, "asymmetry": 0.19, "Vzz_axis": "towards a neighbouring In", "isotope": "127I", "quadrupole_coupling_size_MHz": 873, "highest_NQR_line_MHz": 260}, "I2": {"Vzz_1e21_V_per_m2": 51.8, "asymmetry": 0.38, "Vzz_axis": "towards a neighbouring In", "isotope": "127I", "quadrupole_coupling_size_MHz": 861, "highest_NQR_line_MHz": 252}}}, "ground_state": {"method": "r²SCAN+rVV10", "program": "dft", "energy_above_hull_meV_per_atom": 5, "magnetic_order": "none"}, "notes_on_the_results": {"notes": ["By Löwdin's projections, I1's p orbital along the axis of Vzz holds 1.50 electrons, and the two across it 1.86 each on average; I2's p orbital along the axis of Vzz holds 1.50 electrons, and the two across it 1.85 each on average. These counts move charge from anions to cations, so they compare only between sites with like neighbours, and to about 0.03 electron. In our tests such counts followed large changes of a gradient, but not always those of about 10%."]}, "run_times": {"this_property": ["r²SCAN+rVV10 single point with electric field gradients (24 atoms, 54 k-points): 29 s on 16 vCPUs (AMD EPYC).", "r²SCAN+rVV10 single point (24 atoms, 54 k-points): 45 s on 16 vCPUs (AMD EPYC).", "Together these used 20 vCPU-minutes."]}}